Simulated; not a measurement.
{"property": "capture of carriers at a defect's level", "host": "zinc-blende GaP", "formula": "GaP", "space_group": "F-43m", "defect": "Ir on a site of Ga", "symbol": "Ir_Ga", "level": "(+1/0)", "series": ["Capture at the levels of Ir_Ga in zinc-blende GaP", "Capture at the (+1/0) level of Ir_Ga in zinc-blende GaP, alone and with a neighbouring defect", "Capture at the (+1/0) level of defects on a site of Ga in zinc-blende GaP", "Capture at the (+1/0) level of Ir on a cation's site, in several hosts"], "method": "Every value is calculated by DFT, and not measured, in our plane-wave PAW DFT code. Each is under its method's name: the screened hybrid HSE06; DD-r²SCAN, which is r²SCAN with a share of 1/ε∞ = 0.107 of unscreened exact exchange; the middle-range hybrid HISS; or plain r²SCAN, whose gap is too narrow. The cell has 216 sites, on r²SCAN's lattice, with one mean-value k-point and smooth cutoffs centred on 330 eV (HSE06 and HISS) and 570 eV (DD-r²SCAN and r²SCAN). Each charge's start came from a search of many sites, shapes and spins in r²SCAN and HSE06. HSE06 relaxed those starts. To find two states that a downhill path joins, one charge's structure is then given the other charge and relaxed. Each method relaxed both states at those spins, and followed each along the line through the minima, with closed shells kept unpolarised. Lower electronic states were searched for at both minima's structures, and not at the other points. The points take a looser SCF tolerance than the default, which moved a test's energy by under 0.2 meV. Where the carrier leaves its orbital on the defect, the difference of the two curves is extended as a straight line. Levels have Kumagai and Oba's correction (Phys. Rev. B 89, 195205), and count from that method's own band edges. The ions beyond the cell are added, as a second vibration that a point charge displaces, to the relaxation energies, Huang–Rhys factors, light, barriers and cross-sections. Cross-sections follow Alkauskas, Yan and Van de Walle (Phys. Rev. B 90, 075202), on each method's anharmonic curves. All take HSE06's electron–phonon coupling with the bands within 26 meV of the edge, uncorrected for the cell's charge, and a point charge's Sommerfeld factor at HSE06's harmonic mean mass. That analysis is by our own code. There is no spin–orbit coupling, dispersion term, vibrational entropy or narrowing of the gap by vibrations.", "lab_check": {"result": "This kind missed most of the marks that were set before it was compared with measurements. Only its levels passed. The figures are HSE06's, mostly for Si, Ge and GaN, and no gate oxide or silicon nitride was checked.", "levels": "Passed in HSE06 and DD-r²SCAN, and missed in the other two. 55 of 57 were found, and missed by 0.13 eV on average (10% of the gap), and by up to 0.67. DD-r²SCAN's missed by 0.13, HISS's by 0.18 and r²SCAN's by 0.28. Differences within a host missed by 0.14 eV, which is 90% of their mean size, though those over 0.2 eV had the right sign in 93% of pairs. The only three in oxides (Ga₂O₃ and ZnO) were all about 0.4 eV too shallow (34 to 71% of their depth). HSE06's gaps of GaN and AlN are 8% too narrow, and the other hybrids' 5 to 16% too wide. Oxides' gaps may be further off.", "relaxation_energies": "Missed. 20 were too large by 0.17 eV on average (53% of the measured mean), as an offset and not a factor, and the other hybrids' were larger still. In GaN about 0.07 eV of that comes from how the measured ones are defined. Changes within a host were good to 28%, and those over 0.1 eV had the right sign in 96% of pairs. Ten phonon energies were 37% too low, largely as they leave out the ions beyond the cell.", "light": "Missed. All 16 energies were too low, by 0.45 eV on average (17%; DD-r²SCAN's missed by 12% and HISS's by 11%) and by up to 1.3 in ZnO, though changes over 0.2 eV within a host all had the right sign. Ten widths in GaN were within 11% on average, but their order was unreliable.", "cross_sections": "Missed badly. 30 of 44 got a value. The 16 that release under three times their relaxation energy were off by a median factor of 10, and by up to 10⁵. The other 14 were off by a median factor of about 6,000, and by up to 10¹⁰ or more, nearly all too low, as were all 7 at attractive centres.", "barriers": "Missed. The cross-sections' own had a value for only 11, which missed by 0.02 eV on average, or as much as their size. Of the 16 classical barriers on the curves, 8 were under 0.1 eV, and the rest were 0.12 to 2.3 eV. So a high barrier or a small cross-section here doesn't show that the real capture is slow."}, "known_error": "A random sample, of 69 levels of 25 defects, was repeated in HSE06 in a cell about twice as large, at one k-point. In gaps over 2 eV the levels moved by 0.3% of the gap on average, the relaxation energies by 1.5% of their mean and the barriers by 5% of theirs. In narrower gaps those were 1.3%, 7% and 27%, the last mostly in a few cases. Cross-sections typically moved under twofold, but at worst by over 10⁵ (in Ge). By the later, fuller set of those repeats, about one in nine distances between the minima, and one in seven Huang–Rhys factors, moved by 10% or more. Searching 26 crossings in all coordinates changed their barriers by about 20% of their mean, and lowered 5 by over 0.1 eV. In a small cell, VASP's HSE06 repeated 172 sums of the two relaxation energies to 0.3% of their mean in the wider gaps, and to 0.5% in the narrower. In one more it ended in another electronic state, and was 55% higher. A barrier that rests on an extended curve is rough. Searching 47 defects again, with three times the random moves, found a state that was over 0.1 eV lower at 5 of their 154 stable charges (3%), all in oxides.", "definitions": "Q is the mass-weighted distance along the straight line from the higher charge's minimum (x = 0) to the lower's (x = 1). A charge's relaxation energy is its energy at the other's structure above its own minimum. Its phonon energy is from the cell's curvature along Q about that minimum, and its Huang–Rhys factor counts the phonons in its relaxation. A barrier on the curves is the least classical energy at which the two states meet, with the carrier at its band's edge. Tunnelling or a crossing off the line can make a real activation energy far lower, and a repulsive centre's field adds to it. Marcus's is (released − λ)²/4λ, for the mean relaxation energy λ, where the two are within twofold. A capture is inverted if it releases more than the final charge's relaxation energy. Light's energies are vertical ones, between the level and that band's edge. They're given where they lie in the gap and both charges keep the carrier on the defect, and don't show that it glows. A width is at half height, for a Gaussian. It takes one vibration along the line for all those in the cell, and so is narrower than they would give wherever soft and stiff ones both take part. A cross-section is for direct capture by many phonons alone, into one final structure, and is the coefficient over √(3kT/m), with the density-of-states mass. It leaves out capture through excited or hydrogen-like states, other vibrations, Auger capture and light, so a real one can be far larger. The carrier is taken to be in its band, though many oxides trap holes by themselves. A host's atom between the sites, with an empty site beside it, has sometimes just swung aside by about 1 Å, with its bonds whole. A small v is a vacancy.", "notes_with_values_in_HSE06_unless_they_name_another_method": ["Some of these results are doubtful; see the notes after them."], "band_gap_eV": {"HSE06": 2.26, "DD-r²SCAN": 2.35, "HISS": 2.54, "r²SCAN": 1.85}, "level_above_valence_band_eV": {"HSE06": 0.63, "DD-r²SCAN": 0.72, "HISS": 0.75, "r²SCAN": 0.51}, "distance_between_the_minima_u½Å": {"HSE06": 4.08, "DD-r²SCAN": 3.86, "HISS": 4.06, "r²SCAN": 3.6}, "longest_move_of_an_atom_Å": {"HSE06": 0.18, "DD-r²SCAN": 0.17, "HISS": 0.18, "r²SCAN": 0.16}, "part_of_each_relaxation_energy_from_ions_beyond_the_cell_eV": 0.02, "states": [{"charge": 1, "net_spin_μB": 1, "structure_in_HSE06": "One Ir lies on a 4-fold site of Ga, with 4 P at 2.27 to 2.30 Å.", "relaxation_energy_eV": {"HSE06": 0.25, "DD-r²SCAN": 0.25, "HISS": 0.27, "r²SCAN": 0.22}, "phonon_energy_meV": {"HSE06": 9, "DD-r²SCAN": 10, "HISS": 10, "r²SCAN": 10}, "Huang_Rhys_factor": {"HSE06": 26.0, "DD-r²SCAN": 23.0, "HISS": 26.0, "r²SCAN": 20.0}}, {"charge": 0, "net_spin_μB": 0, "structure_in_HSE06": "One Ir lies on a 4-fold site of Ga, with 4 P at 2.27 to 2.29 Å.", "relaxation_energy_eV": {"HSE06": 0.25, "DD-r²SCAN": 0.24, "HISS": 0.27, "r²SCAN": 0.22}, "phonon_energy_meV": {"HSE06": 13, "DD-r²SCAN": 14, "HISS": 14, "r²SCAN": 13}, "Huang_Rhys_factor": {"HSE06": 17.0, "DD-r²SCAN": 16.0, "HISS": 18.0, "r²SCAN": 15.0}}], "electron_capture": {"reaction": "Ir_Ga(+1) + e⁻ → Ir_Ga(0)", "centre": "attractive", "energy_released_eV": {"HSE06": 1.63, "DD-r²SCAN": 1.64, "HISS": 1.8, "r²SCAN": 1.33}, "barrier_on_the_curves_eV": {"HSE06": "not found, as the level stops moving", "DD-r²SCAN": "not found, as the level stops moving", "HISS": "not found, as the level stops moving", "r²SCAN": "not found, as the level stops moving"}, "Marcus's_barrier_eV": {"HSE06": 1.89, "DD-r²SCAN": 1.98, "HISS": 2.13, "r²SCAN": 1.42}, "emitted_light_eV": {"HSE06": 1.38, "DD-r²SCAN": 1.39, "HISS": 1.53, "r²SCAN": 1.12}, "its_width_at_0_K_eV": {"HSE06": 0.11, "DD-r²SCAN": 0.11, "HISS": 0.11, "r²SCAN": 0.11}, "absorbed_light_that_frees_the_carrier_eV": {"HSE06": 1.88, "DD-r²SCAN": 1.88, "HISS": 2.07, "r²SCAN": 1.56}, "no_cross_section": "The curves give none."}, "hole_capture": {"reaction": "Ir_Ga(0) + h⁺ → Ir_Ga(+1)", "centre": "neutral", "energy_released_eV": {"HSE06": 0.63, "DD-r²SCAN": 0.72, "HISS": 0.75, "r²SCAN": 0.51}, "barrier_rests_on_an_extended_curve_in": "DD-r²SCAN, HISS and r²SCAN", "Marcus's_barrier_eV": {"HSE06": 0.14, "DD-r²SCAN": 0.23, "HISS": 0.21, "r²SCAN": 0.1}, "emitted_light_eV": {"HSE06": 0.38, "DD-r²SCAN": 0.47, "HISS": 0.47, "r²SCAN": 0.29}, "its_width_at_0_K_eV": {"HSE06": 0.15, "DD-r²SCAN": 0.15, "HISS": 0.16, "r²SCAN": 0.14}, "absorbed_light_that_frees_the_carrier_eV": {"HSE06": 0.88, "DD-r²SCAN": 0.96, "HISS": 1.02, "r²SCAN": 0.73}, "doubts_on_the_cross_section": "The coupling is that of one of several orbitals of nearly the same energy, so the carrier's own may differ.", "direct_multiphonon_cross_section_at_300_K_cm²": {"HSE06": 8.9e-17, "DD-r²SCAN": 3.8e-18, "HISS": 1.1e-17, "r²SCAN": 4.5e-16}, "its_range_among_the_hybrids_in_decades": 1.4, "in_HSE06": {"coupling_eV_per_u½Å": 0.0082, "coupling_taken_at": "Ir_Ga(+1)", "Sommerfeld_factor_at_300_K": 1.0, "coefficient_at_300_K_cm³_per_s": 1.3e-09, "cross_section_cm²": {"150 K": 9.2e-18, "450 K": 3e-16}, "its_activation_energy_near_300_K_eV": 0.08}}, "agreement_between_methods": {"the_level_lies": {"in the gap's lower half": "HSE06, DD-r²SCAN, HISS and r²SCAN"}, "the_electron's_capture_is": {"inverted": "HSE06, DD-r²SCAN, HISS and r²SCAN"}, "the_hole's_capture_is": {"inverted": "HSE06, DD-r²SCAN, HISS and r²SCAN"}, "range_of_λ_among_the_hybrids_as_percent_of_its_mean": 11}, "atoms_in_HSE06": {"orbital_that_takes_the_carrier": "By Löwdin's projections at x = 0.5 and one k-point, which can make like atoms differ, it has 31% on Ir1 (mostly d), 20% on P4 (mostly p) and 10% on P3 (mostly p), and 5% on the half of the atoms that is furthest from the defect.", "bonds_and_near_distances_that_change_most_Å_from_+1_to_0": ["Ga3–P4 2.388 → 2.316", "Ga4–P3 2.385 → 2.315", "Ga4–P5 2.360 → 2.333", "Ga2–P1 2.420 → 2.394", "Ga1–P2 2.420 → 2.394", "P5–Ga5 2.367 → 2.343"], "columns": "atom | place at x = 0, in Å from the defect's middle | move to x = 1, in Å | moments at x = 0 and 1, in μB | Bader charges likewise", "nearest_atoms": ["Ir1 | 0.00 0.00 0.00 | 0.02 -0.02 -0.17 | 0.38 0.00 | -0.22 -0.22", "P1 | 1.36 1.21 1.36 | -0.07 -0.02 -0.08 | 0.05 0.00 | -0.56 -0.54", "P2 | -1.21 -1.36 1.36 | 0.02 0.07 -0.08 | 0.05 0.00 | -0.56 -0.54", "P3 | 1.36 -1.36 -1.21 | 0.12 -0.12 0.06 | 0.05 0.00 | -0.56 -0.69", "P4 | -1.33 1.33 -1.32 | -0.10 0.09 0.12 | 0.15 0.00 | -0.71 -0.76", "Ga1 | -2.67 -0.01 2.75 | 0.02 -0.01 -0.05 | 0.00 0.00 | 0.95 0.95", "Ga2 | 0.01 2.67 2.75 | 0.01 -0.02 -0.05 | 0.00 0.00 | 0.95 0.95", "Ga3 | -2.71 2.71 0.05 | -0.09 0.09 0.01 | 0.01 0.00 | 0.96 0.96", "Ga4 | 2.78 -2.78 0.08 | 0.09 -0.09 -0.01 | 0.03 0.00 | 0.95 0.95", "P5 | 4.13 -4.12 -1.32 | 0.06 -0.06 -0.02 | 0.02 0.00 | -0.96 -0.97", "Ga5 | 5.49 -5.49 0.05 | 0.03 -0.03 0.01 | 0.00 0.00 | 0.97 0.97"]}, "curves_in_HSE06": {"columns": "x | Q in u½Å | the cell's energy in eV above its own minimum, of Ir_Ga(+1) | of Ir_Ga(0). Brackets mark a point that the curve leaves out, as one charge's electrons are changing their state there or before it, and a dash one that wasn't obtained.", "points": ["-2.76 | -11.24 | 2.562 | –", "-2.06 | -8.38 | 1.388 | –", "-1.45 | -5.89 | 0.628 | –", "-0.94 | -3.84 | 0.228 | (0.485)", "0.00 | 0.00 | 0.000 | 0.227", "0.25 | 1.02 | 0.009 | 0.152", "0.50 | 2.04 | 0.044 | 0.076", "0.75 | 3.06 | 0.114 | 0.021", "1.00 | 4.08 | 0.228 | 0.000", "1.66 | 6.78 | 0.761 | 0.178", "2.19 | 8.94 | (1.391) | 0.622", "2.75 | 11.21 | – | 1.407", "3.34 | 13.61 | – | 2.594"]}, "host_crystal": {"primitive_cell_Å": ["2.7260 -2.7260 0.0000", "-2.7260 0.0000 -2.7260", "2.7260 2.7260 0.0000"], "supercell_matrix": [[-3, -6, -3], [-3, 0, 3], [-3, 0, -3]], "nearest_image_Å": 16.4, "means_over_directions_in_r²SCAN": {"optical_permittivity": 9.38, "static_permittivity": 11.4, "mean_longitudinal_optical_phonon_meV": 49}, "masses_of_one_band_and_valley_in_HSE06": {"electron": {"density_of_states": 0.38, "harmonic_mean": 0.3}, "hole": {"density_of_states": 0.66, "harmonic_mean": 0.23}}}, "notes_on_the_results": {"notes_with_values_in_HSE06_unless_they_name_another_method": ["In the search for starts Ir_Ga(0) had another spin within 0.1 eV, so its spin is undecided.", "At the other charge's structure Ir_Ga(0) has a lower electronic state than the one whose values are given: by 0.07 eV in DD-r²SCAN (net spin 2 μB) and 0.07 eV in HISS (net spin 2 μB).", "In HSE06, DD-r²SCAN, HISS and r²SCAN the level stops moving along the line before it reaches the conduction band. An excited state, which an extended curve may follow, or other motions could still take it there, so this doesn't show that electrons are captured slowly.", "In this host bonds that should be equal can come out slightly unequal. "]}, "run_times": ["HSE06 relaxation and search for lower electronic states in our DFT code, 3 runs (216 atoms): 36 to 49 s each on one H100.", "HSE06 in our DFT code: both charges' relaxations, the points of both curves, and the searches for lower electronic states (216 atoms): 367 s on one H100.", "HSE06 relaxation of the perfect supercell, and band edges in the primitive cell, in our DFT code (216 atoms): 15 s on one H200.", "HSE06 electron–phonon couplings with the band edges in our DFT code (216 atoms): 316 s on one H100.", "DD-r²SCAN in our DFT code: both charges' relaxations, the points of both curves, and the searches for lower electronic states (216 atoms): 1,046 s on one H100.", "DD-r²SCAN relaxation of the perfect supercell, and band edges in the primitive cell, in our DFT code (216 atoms): 18 s on one H100.", "HISS in our DFT code: both charges' relaxations, the points of both curves, and the searches for lower electronic states (216 atoms): 487 s on one H100.", "HISS relaxation of the perfect supercell, and band edges in the primitive cell, in our DFT code (216 atoms): 50 s on one H200.", "r²SCAN in our DFT code: both charges' relaxations, the points of both curves, and the searches for lower electronic states (216 atoms): 4,224 s on 32 vCPUs (AMD EPYC 9755).", "r²SCAN relaxation of the perfect supercell, and band edges in the primitive cell, in our DFT code (216 atoms): 66 s on 32 vCPUs (AMD EPYC 9755)."]}